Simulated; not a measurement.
{"formula": "Pd2PtGa", "space_group": "P4/mbm", "property": "Bader charges", "method": {"name": "r²SCAN, with Bader's analysis of the density", "program": "our DFT code", "known_error": "In our tests on over 100 crystals, our DFT code's and VASP's mean charges of an element differed by 0.01 e in the median, and by about 0.3 e at most, in perchlorates, where our DFT code's match a calculation with all the electrons."}, "notes": ["A Bader charge is not an oxidation state: in a salt it's usually smaller, and in an alloy it also counts how the atoms share the space.", "Our own script averages the atoms' charges, and gives any maximum of the density on a bond between two like atoms of a non-metal or metalloid to those atoms.", "Electrons between the atoms, as in an electride, count as an atom's unless the density has a maximum there.", "The values leave out spin–orbit coupling."], "structure": {"cell": {"a": 5.403, "c": 4.052}, "sites": [["Pd", "4g", 0.1972, 0.6972, 0], ["Pt", "2b", 0, 0, 0.5], ["Ga", "2c", 0, 0.5, 0.5]], "relaxed_in": "r²SCAN", "starting_structure": "a calculated one, made by putting other elements into a structure from the Materials Project or the Crystallography Open Database and relaxing it with the learned potential PET-OMat"}, "values": {"mean_charges_e": {"Pd": -0.14, "Pt": -0.54, "Ga": 0.83}, "mean_basin_volumes_Å3": {"Pd": 15.0, "Pt": 18.3, "Ga": 10.8}}, "ground_state": {"method": "r²SCAN", "program": "our DFT code", "energy_above_hull_meV_per_atom": 14, "magnetic_order": "none"}, "notes_on_the_results": {"notes": ["The remaining notes are on the crystal's structure and ground state.", "Another structure of this formula, one from Alexandria in space group Fmmm, lies 5 meV per atom below the crystal."]}, "run_times": {"this_property": ["Our DFT code, r²SCAN single point with Bader charges (8 atoms, 768 k-points): 23 s on 4 vCPUs (AMD EPYC)."]}}